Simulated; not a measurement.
{"formula": "CsMoP2O7", "space_group": "P2_1/c", "property": "band gap", "method": {"name": "HSE06, without phonons or spin–orbit coupling", "program": "dft", "known_error": "In our one test on a magnet of a 4d or 5d metal HSE06's gap was about 2 eV wider than the measured one, and in 44 magnetic insulators of 3d metals it missed by 0.7 eV on average."}, "notes": ["Excitations within a partly filled d shell can absorb light far below this gap.", "An atomic sphere holds only a third to three quarters of a 4d or 5d ion's spin.", "Coordinates of k are in the reciprocal axes of the conventional cell.", "The remaining notes are on the crystal's structure and ground state.", "The gap in r²SCAN+U may be too narrow, but a U on Mo or W can also open a gap in a crystal that is really a metal.", "r²SCAN+U can choose the wrong magnetic order, or give one to a crystal that really has none."], "caution": "Some of these results are doubtful; see the notes after them.", "values": {"band_gap_eV": 4.11, "gap_type": "direct", "valence_top_at": "zone-boundary point k = (0, 0, 0.5)", "conduction_bottom_at": "zone-boundary point k = (0, 0, 0.5)", "least_direct_gap_eV": 4.11, "sizes_of_the_largest_moments_within_atomic_spheres_μB": {"Mo": 1.75}}, "structure": {"cell": {"a": 7.749, "b": 10.435, "c": 8.549, "beta": 104.76}, "sites": [["Cs", "4e", 0.1955, 0.1923, 0.0483], ["Mo", "4e", 0.2378, 0.6008, 0.2581], ["P", "4e", 0.1293, 0.5977, 0.8284], ["P", "4e", 0.4284, 0.6306, 0.6864], ["O", "4e", 0.0035, 0.0036, 0.7723], ["O", "4e", 0.0853, 0.7324, 0.7598], ["O", "4e", 0.144, 0.5895, 0.0062], ["O", "4e", 0.3217, 0.5594, 0.8022], ["O", "4e", 0.3229, 0.6028, 0.5155], ["O", "4e", 0.3858, 0.0734, 0.767], ["O", "4e", 0.4414, 0.7276, 0.2311]], "relaxed_in": "r²SCAN+U (U = 2.7 eV on Mo)", "starting_structure": "a calculated one from the Materials Project"}, "ground_state": {"method": "r²SCAN+U", "program": "dft", "energy_above_hull_meV_per_atom": 0, "band_gap_eV": 4.37, "magnetic_order": "antiferromagnetic"}, "notes_on_the_results": {"notes": ["The conduction bands are as low at Γ, to within 0.01 eV.", "HSE06 can hold up moments and open a false gap in a compound of a 4d or 5d metal that is really a metal, as many ruthenates and molybdates are."]}, "run_times": {"this_property": ["HSE06 single point with band energies (44 atoms, 8 k-points, bands at 5 k-points, spin-polarised): 92 s on 32 vCPUs (AMD EPYC).", "PBEsol+U single point (44 atoms, 4 k-points, spin-polarised): 23 s on 4 vCPUs (AMD EPYC).", "HSE06 single point (44 atoms, 8 k-points, spin-polarised): 55 s on 32 vCPUs (AMD EPYC).", "Together these used 80 vCPU-minutes."]}}